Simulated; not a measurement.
{"kind": "a ferroelectric domain wall's energy and its barrier to moving", "material": "ZrO₂", "phase": "the polar orthorhombic phase (Pca2₁), with its long axis a, its polar and spacer layers of oxygen stacked along b, and its polar axis c. Its non-polar parent is taken as the cubic fluorite", "condition": "on its own relaxed lattice", "wall": "180° wall on (100), with the tetragonal pattern reversed and the polar layers in register", "domains": "B is A under the operation (a,b,−c) about a cation's site of the cubic fluorite. The tetragonal pattern is the oxygen columns' alternating shift along a.", "route": "As the wall moves, each oxygen stays within its own tetrahedron of cations.", "method": "Plane-wave PAW DFT at 0 K, with no applied field and no zero-point energy, in our DFT code, whose builds are named with the runs below. The main method is r²SCAN+rVV10, on whose forces the structures were relaxed. The periodic cell has 120 sites and two walls, and is 53 Å long. Its first two vectors are the single domain's, and its third was free. The two domains were joined at a plane and relaxed. After a first, narrower search, the learned potential PET-MAD relaxed 180 shaken or shifted copies of one wall, in 2 rounds that each began from the lowest form so far. DFT relaxed 5 forms, that of the first search included, each with the second wall made an image of the first, and the wall's energy is half of the cell's excess. A form was barred if it changed the middle of a domain, moved the wall, left over 11.5 Å with no polar row or reversed the polarisation more than once. The step is a climbing elastic band of 15 images, on which one wall moves by 2.64 Å to its next like place, everywhere at once. PET-MAD relaxed 12 starting paths, and DFT 1 of them, with steps that the potential proposed. For those starts and steps, a rough term for long-range electric fields was added to the potential. r²SCAN and PBEsol each relaxed the main method's form again, on its own relaxed crystal's lattice, and its band too if that form lasted. The values in LDA and HSE06 are single points on the main method's structures, stretched to each one's own lattice, which tend to agree better than separate relaxations would. Our DFT code's energies are on a 4×4×1 k-mesh through Γ, where the relaxations had it shifted, at a cutoff of 540 eV (510 in HSE06). Its search for lower electronic states was on for each of those points, which were closed shells, without spin. A real wall moves far more easily, by small nuclei and with the help of heat.", "numerical_checks": "In a few early wurtzites and PbTiO₃, VASP's wall energies and barriers on the same structures lay within 3% of these. In 19 walls a search three times as wide changed no energy by over 0.1%, and lowered no barrier by over 3.4 mJ/m² (7%). In short cells of 17 wurtzites and PbTiO₃ the RPA's wall energies lay 3 to 14% over r²SCAN's, and its barriers within 9%. In AgI, CuI and CuBr its energies were 25 to 290% higher, and its barriers up to 41%. In nine fluorites its energies lay within 3%, but for the Pbca wall's, which were about 10 mJ/m² (35 to 71%) lower, and its barriers were up to 54% higher. In longer cells GaN's values moved by under 1%, and the energy and barrier of PbTiO₃'s 90° wall by 1.5 and 11%.", "series": ["Domain walls in ZrO₂, on its own relaxed lattice, changing the wall", "The 180° wall on (100), with the tetragonal pattern reversed and the polar layers in register, moving so that each oxygen stays within its own tetrahedron of cations, in crystals of the fluorite family on their own lattices, changing the crystal"], "lab_check": "No measured wall energy, barrier or binding energy was found for HfO₂ or ZrO₂, so these values are unchecked. Of the first twelve 180° walls calculated in Hf₀.₅Zr₀.₅O₂, the main method's lowest is the one that is locally Pbca, which is the one that has been imaged (PMC8814215). That is a weak test, since earlier calculations agree. A preprint's line scans find more La at two of HfO₂'s walls than in the domains (arXiv:2603.15041), and our mark, set beforehand, was that La paired with a vacancy binds by over 0.05 eV at more than half of the walls. It does so at four of the six that were calculated, one of them by only 0.07 eV, and the other two give no binding, since the vacancy hops. That too is weak, as it tests only a sign, and our rule for telling a hop was settled after those runs.", "doubts": ["Some of these results are doubtful; see the notes after them."], "wall_energy_mJ_per_m2": {"r²SCAN+rVV10": 232.4, "r²SCAN": 256.3, "PBEsol": 231.2, "LDA": 229.4, "HSE06": 286.9}, "barrier_to_one_step_mJ_per_m2": {"r²SCAN+rVV10": 893.8, "r²SCAN": 869.0, "PBEsol": 818.3, "LDA": 811.6, "HSE06": 831.6}, "agreement": "The methods agree on the sign of the wall's energy, and span 20% of the largest value. The methods agree on the sign of the barrier, and span 9% of the largest value.", "frame": "The wall lies in the xy plane, with the domain A above it and B below, and a step moves it upwards, so that B grows. From the non-polar parent, A's cations are shifted against its anions towards +x, and B's towards −x, and at a 90° wall both towards +z as well. A row is a line of atoms along x.", "in_r²SCAN+rVV10": {"single_domain": {"lattice_Å": {"a": 5.271, "b": 5.06, "c": 5.083}, "change_of_polarisation_as_the_wall_passes_by_Berry_phases_µC_per_cm2": 107.4}, "expansion_across_the_wall_pm": -6, "offset_of_A's_cation_lattice_from_B's_along_x_and_y_pm": [-19, 0], "rows_across_the_wall": {"columns": "element, height above the wall (Å), shift along x (Å) from the middle of its four cations in the cubic parent", "rows": ["O -7.6 0.575", "O -7.6 0.006", "O -5.0 0.580", "O -5.0 0.005", "O -2.3 0.594", "O -2.3 0.002", "O 0.3 0.663", "O 0.3 -0.015", "O 2.9 -1.271", "O 2.9 0.000", "O 5.6 -0.664", "O 5.6 0.015", "O 8.2 -0.596", "O 8.2 -0.002"]}, "bonds_and_charges": {"about": "An ion's neighbours are the counter-ions within 1.27 times the mean of its three shortest bonds.", "in_a_domain": {"Zr": {"ions_by_number_of_neighbours": {"7": 4}, "shortest_mean_longest_bond_Å": [2.036, 2.16, 2.253], "least_and_most_Bader_charge": [2.69, 2.69]}, "O": {"least_and_most_Bader_charge": [-1.35, -1.34]}}, "within_2.9_Å_of_the_wall": {"O": {"least_and_most_Bader_charge": [-1.35, -1.34]}, "Zr": {"ions_by_number_of_neighbours": {"7": 4}, "shortest_mean_longest_bond_Å": [2.023, 2.166, 2.36], "least_and_most_Bader_charge": [2.68, 2.69]}}, "the_same_at_the_top_of_the_step": {"O": {"least_and_most_Bader_charge": [-1.37, -1.31]}, "Zr": {"ions_by_number_of_neighbours": {"7": 2, "8": 2}, "shortest_mean_longest_bond_Å": [2.071, 2.188, 2.346], "least_and_most_Bader_charge": [2.7, 2.7]}}}, "step": {"wall's_area_in_the_cell_Å2": 25.7, "images'_energies_meV": [0, 49, 508, 1162, 1434, 1146, 439, 35, 381, 830, 983, 1005, 981, 804, 345, 39, -1], "share_of_the_step's_dipole_by_formal_charges": [0.0, 0.5, 0.36, 0.24, 0.1, -0.05, -0.18, -0.38, 0.1, 0.53, 0.74, 0.62, 0.46, 0.72, 1.12, 1.48, 1.0], "furthest_move": "O, by 2.74 Å"}}, "in_r²SCAN": {"lattice_Å": {"a": 5.286, "b": 5.072, "c": 5.097}, "change_of_polarisation_as_the_wall_passes_by_Berry_phases_µC_per_cm2": 103.1}, "in_PBEsol": {"lattice_Å": {"a": 5.256, "b": 5.05, "c": 5.07}, "change_of_polarisation_as_the_wall_passes_by_Berry_phases_µC_per_cm2": 108.8}, "band_edges": {"about": "On the k-mesh, with the potentials lined up in the middles of the domains.", "r²SCAN+rVV10": {"gap_of_a_single_domain_eV": 4.397, "gap_of_the_cell_with_walls_eV": 4.156, "shifts_of_its_valence_and_conduction_edges_eV": [0.14, -0.1]}, "HSE06": {"gap_of_a_single_domain_eV": 5.522, "gap_of_the_cell_with_walls_eV": 5.28, "shifts_of_its_valence_and_conduction_edges_eV": [0.14, -0.1]}}, "structure_in_r²SCAN+rVV10": {"about": "The atoms within 5.5 Å of the plane where the domains were joined, in Å.", "cell": [[5.083, 0.0, 0.0], [0.0, 5.06, 0.0], [-0.002, 0.0, 52.595]], "atoms": ["Zr 0.050 -0.109 -5.066", "Zr 2.590 2.595 -5.393", "O 1.325 3.576 -3.825", "O 3.867 3.580 -4.004", "O 1.898 0.882 -4.536", "O 4.444 0.882 -3.281", "Zr 0.053 2.597 -2.430", "Zr 2.590 -0.110 -2.760", "O 1.324 3.977 -1.203", "O 3.867 3.968 -1.366", "O 1.910 1.612 -1.908", "O 4.465 1.618 -0.625", "Zr 0.058 -0.114 0.203", "Zr 2.591 2.600 -0.127", "O 1.312 3.545 1.398", "O 3.855 3.599 1.275", "O 1.950 0.847 0.700", "O 4.573 0.829 2.062", "Zr 0.076 2.617 2.818", "Zr 2.584 -0.099 2.496", "O 1.226 4.185 3.967", "O 3.768 3.859 3.967", "O 0.215 1.756 4.710", "O 2.236 1.756 3.224", "Zr -0.132 -0.099 5.438", "Zr 2.376 2.617 5.116"]}, "notes_on_the_results": {"doubts": ["Only the band's two ends follow the named route, as on the way its dipole runs back by up to 92% of the step's in at least one functional. So the barrier is that of carrying a row of oxygens by 2.7 Å, and isn't what limits the wall, which steps far more easily by its other route."]}, "run_times": ["r²SCAN+rVV10 relaxation of the unit cell in our DFT code, with starts or steps proposed by the learned potential PET-MAD, and its Berry phases (12 atoms): 42 s on 8 vCPUs (AMD EPYC).", "r²SCAN+rVV10 relaxations and elastic bands of a clean wall in our DFT code, with starts or steps proposed by the learned potential PET-MAD and a rough term for long-range fields (120 atoms): 2,876 s on 16 vCPUs (AMD EPYC 9755).", "search for a wall's forms by the learned potential PET-MAD, with a rough term for long-range fields, 2 runs (120 atoms): 554 to 867 s each on 16 vCPUs (AMD EPYC).", "r²SCAN+rVV10 relaxation of a clean wall in our DFT code, with starts or steps proposed by the learned potential PET-MAD, 6 runs (120 atoms): 94 to 217 s each on 16 vCPUs (AMD EPYC, Intel Xeon).", "search for a wall's paths by the learned potential PET-MAD, with a rough term for long-range fields (120 atoms): 1,200 s on 16 vCPUs (AMD EPYC).", "r²SCAN+rVV10 elastic band of a clean wall in our DFT code, with starts or steps proposed by the learned potential PET-MAD and a rough term for long-range fields (120 atoms): 1,988 s on 16 vCPUs (AMD EPYC).", "r²SCAN+rVV10 single points in our DFT code, with a search for lower electronic states (120 atoms): 484 s on 16 vCPUs (AMD EPYC).", "LDA relaxation of the unit cell in our DFT code, with starts or steps proposed by the learned potential PET-MAD, and its Berry phases (12 atoms): 42 s on 8 vCPUs (AMD EPYC).", "LDA single points in our DFT code, with a search for lower electronic states (120 atoms): 338 s on 16 vCPUs (AMD EPYC).", "HSE06 relaxation of the unit cell in our DFT code, with starts or steps proposed by the learned potential PET-MAD (12 atoms): 51 s on 8 vCPUs (AMD EPYC).", "HSE06 single points in our DFT code, with a search for lower electronic states (120 atoms): 87 s on one H100.", "r²SCAN relaxation of the unit cell in our DFT code, with starts or steps proposed by the learned potential PET-MAD, and its Berry phases (12 atoms): 49 s on 8 vCPUs (AMD EPYC).", "r²SCAN relaxations and elastic bands of a clean wall in our DFT code, with starts or steps proposed by the learned potential PET-MAD and a rough term for long-range fields (120 atoms): 8,786 s on 16 vCPUs (Intel Xeon).", "r²SCAN relaxation of a clean wall in our DFT code, with starts or steps proposed by the learned potential PET-MAD, 2 runs (120 atoms): 132 to 296 s each on 16 vCPUs (AMD EPYC).", "r²SCAN elastic band of a clean wall in our DFT code, with starts or steps proposed by the learned potential PET-MAD and a rough term for long-range fields (120 atoms): 2,096 s on 16 vCPUs (AMD EPYC).", "r²SCAN single points in our DFT code, with a search for lower electronic states (120 atoms): 506 s on 16 vCPUs (AMD EPYC).", "PBEsol relaxation of the unit cell in our DFT code, with starts or steps proposed by the learned potential PET-MAD, and its Berry phases (12 atoms): 51 s on 8 vCPUs (AMD EPYC).", "PBEsol relaxations and elastic bands of a clean wall in our DFT code, with starts or steps proposed by the learned potential PET-MAD and a rough term for long-range fields (120 atoms): 1,803 s on 16 vCPUs (AMD EPYC).", "PBEsol relaxation of a clean wall in our DFT code, with starts or steps proposed by the learned potential PET-MAD, 2 runs (120 atoms): 96 to 102 s each on 16 vCPUs (AMD EPYC).", "PBEsol elastic band of a clean wall in our DFT code, with starts or steps proposed by the learned potential PET-MAD and a rough term for long-range fields (120 atoms): 1,316 s on 16 vCPUs (AMD EPYC).", "PBEsol single points in our DFT code, with a search for lower electronic states (120 atoms): 131 s on 16 vCPUs (AMD EPYC)."]}